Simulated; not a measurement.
{"material": "amorphous Sb₃₂Te₆₈", "family": "infrared chalcogenide glasses", "design": {"base": "Te", "second": "Sb", "second_percent": 32, "third": null, "third_percent": 0, "fourth": null, "fourth_percent": 0}, "nominal_atomic_percent": {"Sb": 32.0, "Te": 68.0}, "method": "One cell of this glass, which learned potentials quenched from the melt and DFT then relaxed. One cell's values scatter about the glass's. The melts were cooled under a load, which was chosen to bring six trial glasses near their measured densities. So fast a quench leaves more disorder than a real glass has, and the composition may really crystallise or unmix. The cells were relaxed in r²SCAN+rVV10 at one k-point, without spin, first by VASP and then more tightly by our DFT code, which moved this cell's atoms by up to 0.18 Å. The density, the neighbours, the spectrum and HSE06's levels are our DFT code's, of the cells as it left them. The moduli, the formation energy and any dielectric constant are VASP's, of the cells as VASP had left them. A cell counts as relaxed if no force is over 0.15 eV/Å. A learned potential proposes how the ions follow a strain or a field, and directions in which it slides are pinned. That can leave one cell's modulus a fifth too high. The moduli are Voigt's averages, an upper bound. Neighbours are counted within 0.4 Å of the sum of their covalent radii but not across four-membered rings, and their means are over the atoms. The mean bond length averages each kind of bond's median. The formation energy is from the elements' crystals and molecules, whose runs had their own cutoff and k-meshes, with no correction. The electrons' responses are plain r²SCAN's. The spectrum is our DFT code's, of independent electrons on a 2×2×2 mesh, with the empty bands raised by HSE06's shift. Tauc's line is fitted where α is 100,000 to 400,000 per cm. The index is at 1550 nm, from that spectrum alone. The index leaves out the defects' absorption, below the Tauc gap or under 0.25 eV in r²SCAN. From that cut up to the foot of the range of Tauc's fit, or to 0.2 eV above the cut if that is higher, ε₂ is capped by a curve of Tauc's form, (1 − cut/E)², which is scaled to meet the spectrum there, so that ε₂ falls to zero with no step. That shape is a choice. The cut, and the share of ε₂ that the cap keeps, are the whole glass's. A nearly gapless cell's index can be a fifth from the others'. In plain r²SCAN this cell's gap is 0.57 eV at Γ, but 0.38 eV on the spectrum's mesh, so a gap at Γ overstates its band gap.", "check_against_measurements": {"summary": "Against measurements on chalcogenide films and glasses, this method's mean error, and its root-mean-square error in a change, were: density 3% low and 4% (32 cases, and 1 with no value); Young's modulus 14% low and 20% (32 cases); index 7% high and 11% (18 cases); dielectric constant κ 4% high and 24% (8 cases, and 2 with no value); Tauc gap 22% low and 29% (27 cases). Over amorphous materials of all sorts, they were 1% high and 2% for 50 bond lengths, and 1% high and 13% for 53 coordination numbers. Between like materials the Tauc gap did no better than predicting no change. There were too few cases to judge dielectric constant κ. No formation energy or thermal conductivity was compared. The check didn't have the cap on the spectrum, or our DFT code's relaxation, spectra and levels, so the errors with those are untested.", "properties": {"density": {"bar": "met", "least_change_taken_as_resolved": "10%"}, "Young's modulus": {"bar": "missed, with an error in a change of 20%, against a bar of 13% and 44% for predicting no change", "least_change_taken_as_resolved": "22%"}, "refractive index": {"bar": "missed, with an error in a change of 11%, against a bar of 3.5% and 22% for predicting no change", "least_change_taken_as_resolved": "13%"}, "mean bond length": {"bar": "missed, with an error in a change of 2.7% among films, against a bar of 2% and 22% for predicting no change", "least_change_taken_as_resolved": "4%"}, "mean coordination number": {"bar": "missed, with an error in a change of 13% (15% among films), against a bar of 10% and 69% for predicting no change", "least_change_taken_as_resolved": "17%"}}, "failed": {"Tauc gap, between like materials": "an error in a change of 29%, against a bar of 9% and 24% for predicting no change"}}, "atoms_in_the_cell": {"Sb": 32, "Te": 68}, "density_g_per_cm3": 5.871, "youngs_modulus_gpa": null, "mean_coordination": 2.52, "mean_bond_length_angstrom": 2.873, "formation_energy_ev_per_atom": 0.013, "refractive_index": 4.908, "tauc_gap_ev": 0.702, "bulk_modulus_gpa": null, "shear_modulus_gpa": null, "hse06_gap_between_levels_at_gamma_ev": 0.82, "failures": ["It gave no response to a field. As VASP had left it, its electrons didn't converge along every axis, and its response is left out."], "structure_from_the_learned_potential": {"cubic_cell_side_angstrom": 15.011, "positions_angstrom": {"Sb": [[6.221, 5.224, 4.127], [6.532, 1.549, 12.618], [9.961, 5.218, 3.742], [0.014, 4.437, 12.028], [0.031, 12.423, 10.15], [13.0, 6.7, 5.711], [10.176, 14.755, 2.393], [1.2, 2.692, 0.805], [13.801, 10.357, 7.088], [9.91, 9.572, 5.628], [11.982, 11.993, 14.588], [2.294, 6.194, 10.27], [14.802, 3.439, 7.924], [3.819, 14.864, 9.11], [2.128, 7.462, 14.717], [10.462, 13.55, 6.437], [3.385, 9.805, 7.986], [1.792, 1.663, 4.821], [6.021, 1.203, 5.461], [7.748, 11.277, 0.183], [6.04, 6.7, 8.926], [4.695, 9.414, 1.955], [8.779, 4.038, 7.326], [8.106, 5.714, 12.435], [10.876, 2.629, 12.845], [11.875, 6.588, 11.451], [7.821, 2.824, 1.368], [5.286, 8.55, 12.651], [14.01, 9.575, 1.99], [8.918, 9.928, 11.173], [14.582, 14.786, 13.222], [6.533, 12.297, 7.219]], "Te": [[3.245, 12.351, 10.229], [1.821, 6.313, 2.686], [0.018, 0.762, 6.93], [2.357, 3.448, 9.174], [3.523, 3.785, 2.682], [5.911, 3.603, 14.476], [2.697, 1.895, 12.161], [7.959, 13.447, 5.006], [11.72, 14.908, 11.901], [12.168, 12.142, 9.447], [9.684, 0.807, 8.248], [0.461, 0.267, 10.562], [4.958, 5.59, 11.325], [2.53, 13.829, 2.838], [3.931, 14.115, 6.389], [4.313, 7.417, 4.199], [6.006, 12.783, 11.728], [8.937, 6.752, 9.917], [11.453, 8.211, 7.584], [4.918, 11.002, 14.167], [10.2, 11.93, 1.886], [3.209, 6.903, 7.651], [6.099, 3.289, 8.396], [8.562, 0.628, 14.353], [12.146, 9.139, 14.918], [7.972, 5.887, 1.784], [2.471, 8.839, 12.104], [12.141, 3.905, 10.523], [11.481, 7.647, 3.472], [8.501, 2.682, 4.852], [0.907, 4.393, 5.485], [14.502, 5.209, 1.467], [2.513, 4.444, 13.536], [0.87, 12.43, 6.641], [13.409, 3.914, 3.779], [5.343, 1.42, 2.681], [0.203, 9.272, 9.485], [11.201, 3.447, 1.905], [12.104, 0.171, 0.363], [11.735, 4.152, 6.379], [14.877, 11.881, 12.886], [5.379, 10.031, 5.895], [8.497, 8.592, 13.655], [0.466, 8.709, 5.384], [6.621, 14.709, 9.662], [9.046, 11.073, 8.02], [14.97, 0.921, 2.774], [11.776, 10.039, 11.274], [6.418, 13.72, 1.082], [10.583, 5.564, 13.853], [7.408, 9.653, 2.549], [11.967, 11.337, 4.876], [4.899, 7.08, 0.235], [4.984, 12.423, 3.122], [12.269, 0.619, 9.228], [11.923, 0.135, 4.532], [4.504, 3.593, 6.131], [5.704, 9.484, 9.687], [13.97, 12.397, 1.545], [2.405, 0.261, 14.451], [1.381, 11.308, 4.124], [14.169, 6.872, 13.144], [14.245, 6.682, 9.072], [7.892, 6.531, 6.073], [8.471, 3.018, 11.107], [13.862, 2.719, 13.951], [1.525, 10.065, 0.758], [8.786, 12.625, 12.325]]}}, "structure_relaxed_by_dft": {"cubic_cell_side_angstrom": 15.264, "positions_angstrom": {"Sb": [[6.688, 5.202, 4.015], [6.568, 1.719, 12.845], [10.416, 5.429, 4.144], [15.239, 4.348, 12.183], [15.099, 12.716, 10.315], [13.625, 6.955, 5.881], [10.072, 14.861, 2.55], [1.329, 2.708, 0.793], [14.058, 10.601, 7.291], [10.238, 9.515, 5.618], [12.501, 12.14, 14.388], [2.276, 6.353, 9.966], [15.132, 3.453, 8.069], [4.069, 15.119, 9.329], [2.09, 7.585, 15.172], [10.647, 13.563, 6.531], [3.17, 9.868, 7.74], [1.939, 1.789, 5.106], [6.334, 1.132, 5.704], [7.943, 11.602, 0.205], [6.254, 7.301, 8.918], [4.935, 9.639, 1.946], [9.258, 3.613, 7.427], [8.11, 5.949, 12.742], [10.971, 2.835, 12.923], [12.117, 6.718, 11.68], [7.521, 2.669, 1.419], [5.158, 8.464, 12.747], [14.26, 10.359, 2.22], [8.916, 10.491, 11.641], [14.809, 14.955, 13.504], [6.758, 12.262, 7.403]], "Te": [[3.227, 12.685, 10.48], [2.346, 6.221, 2.962], [0.103, 0.789, 7.204], [2.424, 3.595, 9.31], [3.585, 3.645, 2.753], [5.807, 3.747, 14.717], [2.893, 1.872, 12.375], [8.136, 13.4, 5.158], [11.37, 0.212, 11.801], [12.248, 12.349, 9.705], [9.648, 0.857, 8.271], [0.044, 0.245, 10.759], [5.172, 5.844, 11.103], [2.438, 14.159, 3.104], [4.234, 14.338, 6.65], [4.734, 7.36, 4.162], [5.785, 12.982, 12.118], [8.861, 7.43, 10.447], [11.77, 8.255, 7.629], [4.832, 11.25, 14.611], [10.463, 12.217, 1.618], [3.395, 7.008, 7.437], [6.258, 2.738, 8.376], [8.54, 0.871, 14.734], [12.672, 9.492, 0.009], [8.299, 6.626, 1.862], [2.448, 8.916, 12.615], [12.264, 4.076, 10.697], [12.087, 7.724, 3.561], [8.758, 2.691, 4.804], [0.793, 4.381, 5.58], [15.094, 5.065, 1.524], [2.482, 4.397, 13.685], [0.79, 12.701, 6.937], [13.52, 3.76, 3.477], [5.582, 0.982, 2.686], [0.293, 9.357, 9.634], [11.383, 3.218, 1.714], [12.051, 0.66, 0.839], [11.954, 4.214, 6.365], [15.2, 11.967, 13.021], [5.398, 10.306, 5.835], [8.93, 9.236, 14.152], [0.409, 8.998, 5.498], [6.806, 14.784, 10.12], [9.127, 10.702, 8.056], [0.244, 0.817, 2.99], [11.756, 10.382, 11.608], [5.48, 13.722, 0.779], [10.662, 5.973, 14.005], [7.773, 9.286, 2.507], [12.104, 11.571, 4.993], [4.879, 7.175, 0.09], [5.233, 12.329, 3.245], [12.266, 0.706, 9.219], [11.899, 15.253, 4.641], [4.823, 3.582, 6.116], [5.266, 9.86, 9.757], [14.211, 13.027, 1.274], [2.311, 0.001, 14.314], [1.214, 11.93, 4.266], [14.411, 6.74, 13.356], [14.701, 6.751, 9.124], [8.405, 6.511, 5.897], [8.495, 3.356, 11.389], [14.141, 2.573, 14.121], [1.707, 10.072, 1.295], [8.645, 13.083, 13.059]]}}, "structure_as_vasp_had_left_it": {"cubic_cell_side_angstrom": 15.253, "positions_angstrom": {"Sb": [[6.698, 5.145, 4.033], [6.55, 1.691, 12.825], [10.407, 5.456, 4.096], [15.206, 4.369, 12.148], [15.121, 12.667, 10.311], [13.619, 6.912, 5.924], [10.063, 14.863, 2.572], [1.311, 2.709, 0.752], [14.005, 10.611, 7.28], [10.222, 9.492, 5.612], [12.453, 12.146, 14.435], [2.308, 6.337, 9.99], [15.124, 3.456, 8.073], [4.058, 15.124, 9.348], [2.118, 7.525, 15.164], [10.623, 13.585, 6.566], [2.992, 9.865, 7.686], [1.941, 1.776, 5.083], [6.367, 1.108, 5.736], [7.903, 11.583, 0.202], [6.206, 7.383, 8.852], [4.941, 9.597, 1.949], [9.285, 3.64, 7.434], [8.099, 5.965, 12.738], [10.946, 2.842, 12.911], [12.085, 6.735, 11.636], [7.542, 2.675, 1.402], [5.145, 8.538, 12.718], [14.264, 10.351, 2.249], [8.9, 10.432, 11.607], [14.803, 14.923, 13.501], [6.704, 12.246, 7.414]], "Te": [[3.201, 12.702, 10.515], [2.365, 6.194, 2.954], [0.081, 0.782, 7.19], [2.448, 3.576, 9.298], [3.587, 3.609, 2.746], [5.785, 3.725, 14.704], [2.867, 1.881, 12.328], [8.113, 13.414, 5.173], [11.35, 0.199, 11.808], [12.249, 12.304, 9.691], [9.67, 0.865, 8.286], [0.039, 0.224, 10.746], [5.185, 5.889, 11.055], [2.449, 14.154, 3.095], [4.234, 14.343, 6.658], [4.75, 7.341, 4.152], [5.796, 13.004, 12.142], [8.854, 7.424, 10.422], [11.757, 8.256, 7.645], [4.837, 11.249, 14.587], [10.437, 12.209, 1.646], [3.384, 7.011, 7.438], [6.279, 2.763, 8.357], [8.55, 0.859, 14.705], [12.64, 9.485, 0.049], [8.367, 6.605, 1.886], [2.409, 8.879, 12.608], [12.247, 4.074, 10.671], [12.113, 7.729, 3.572], [8.784, 2.694, 4.811], [0.805, 4.381, 5.577], [15.084, 5.085, 1.502], [2.473, 4.412, 13.654], [0.75, 12.724, 6.899], [13.528, 3.773, 3.468], [5.63, 0.951, 2.685], [0.315, 9.341, 9.615], [11.381, 3.228, 1.712], [12.048, 0.656, 0.849], [11.989, 4.223, 6.354], [15.173, 11.95, 13.035], [5.334, 10.319, 5.816], [8.902, 9.2, 14.138], [0.452, 9.006, 5.513], [6.811, 14.783, 10.102], [9.077, 10.667, 8.048], [0.241, 0.812, 2.969], [11.747, 10.367, 11.635], [5.515, 13.751, 0.8], [10.669, 5.969, 13.982], [7.791, 9.276, 2.507], [12.087, 11.569, 5.004], [4.926, 7.173, 0.055], [5.235, 12.296, 3.259], [12.304, 0.674, 9.235], [11.908, 15.243, 4.663], [4.834, 3.59, 6.088], [5.16, 9.922, 9.717], [14.218, 13.021, 1.29], [2.325, 0.017, 14.309], [1.257, 11.872, 4.253], [14.385, 6.768, 13.332], [14.701, 6.714, 9.106], [8.411, 6.49, 5.917], [8.469, 3.361, 11.375], [14.122, 2.577, 14.088], [1.727, 10.018, 1.324], [8.64, 13.056, 13.039]]}}, "electronic_dielectric_constant": null, "notes_on_the_results": {"why_null": "Values of youngs_modulus_gpa, bulk_modulus_gpa and shear_modulus_gpa that aren't known to be sound are left out."}, "run_times": ["melt and quench on a learned NEP in LAMMPS, and an anneal on PET-MAD-S 1.6, 6 runs (100 atoms): 1,318 to 1,480 s each on 4 vCPUs (AMD EPYC).", "r²SCAN+rVV10 relaxation in our DFT code, 5 runs (100 atoms): 83 to 278 s each on 8 vCPUs (AMD EPYC).", "r²SCAN optical spectrum and HSE06 levels in our DFT code, 5 runs (100 atoms): 127 to 212 s each on 16 vCPUs (AMD EPYC, Intel Xeon)."]}